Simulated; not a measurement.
{"formula": "MnPd6Zn", "space_group": "P4/mmm", "property": "Bader charges", "method": {"name": "r²SCAN, with Bader's analysis of the density", "program": "our DFT code", "known_error": "In our tests on over 100 crystals, our DFT code's and VASP's mean charges of an element differed by 0.01 e in the median, and by about 0.3 e at most, in perchlorates, where our DFT code's match a calculation with all the electrons."}, "notes": ["Sites are numbered by element in the order of the structure's list, and are given only where an element's atoms differ by 0.05 e or more.", "A Bader charge is not an oxidation state: in a salt it's usually smaller, and in an alloy it also counts how the atoms share the space.", "Our own script averages the atoms' charges, and gives any maximum of the density on a bond between two like atoms of a non-metal or metalloid to those atoms.", "Electrons between the atoms, as in an electride, count as an atom's unless the density has a maximum there.", "The remaining notes are on the crystal's structure and ground state.", "r²SCAN can give a metal moments that are too large, or that the real one lacks, and can choose the wrong order."], "structure": {"cell": {"a": 3.891, "c": 7.749}, "sites": [["Mn", "1a", 0, 0, 0], ["Pd", "1c", 0.5, 0.5, 0], ["Pd", "1d", 0.5, 0.5, 0.5], ["Pd", "4i", 0, 0.5, 0.2516], ["Zn", "1b", 0, 0, 0.5]], "relaxed_in": "r²SCAN", "starting_structure": "a calculated one from the Alexandria database"}, "values": {"mean_charges_e": {"Mn": 0.98, "Pd": -0.26, "Zn": 0.57}, "charges_of_unlike_sites_e": {"Pd1": -0.32, "Pd2": -0.19, "Pd3": -0.26}, "mean_basin_volumes_Å3": {"Mn": 10.7, "Pd": 15.9, "Zn": 11.2}}, "ground_state": {"method": "r²SCAN", "program": "our DFT code", "energy_above_hull_meV_per_atom": 24, "magnetic_order": "antiferromagnetic"}, "run_times": {"this_property": ["Our DFT code, r²SCAN single point with Bader charges (16 atoms, 392 k-points, spin-polarised): 34 s on 16 vCPUs (AMD EPYC)."]}}